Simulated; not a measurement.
{"material": "amorphous SiO₂/largely crystalline HfO₂ with an oxide layer of 50% Al and 50% Tm", "family": "dipole layers between amorphous silica and largely crystalline hafnia", "design": {"dopant": "Tm", "codopant": "Al", "share": 50}, "added_cations_1e14_per_cm2": {"Al": 3.63, "Tm": 3.63}, "method": "Learned potentials made this structure. NEP89 quenched the two films, and PET-MAD relaxed them, and then, with every mass set to 25 u, melted the middle of the stack at 5000 K, held it at 3200 K for 4.5 ps, cooled it to 1400 K in 9 ps and then to 100 K, and relaxed it. r²SCAN in our DFT code at 500 eV (PAW, Γ point, dipole correction) then relaxed it for up to 12 steps, towards 0.12 eV/Å. Atoms tagged 0 stayed where the potentials put them, and those tagged 2 moved as one body. The undoped stacks' and crystalline oxides' values were calculated beforehand in our DFT code, with the same PAW files. A threshold shift is the vacuum step of a blank, which is the same stack with a layer of HfO₂, less this stack's. The learned potential is poor for open 4f shells, so it melted Lu in place of Tm, and only the DFT relaxation tells the two apart. There Tm is trivalent, with its 4f electrons held in the core, so their levels are left out of the gap.", "check_against_measurements": "This method missed its check: for six elements, differences between mean shifts were 0.32 V off, where 0.25 was allowed and predicting no change gives 0.44. That supports a large change's direction, and not its size. The other quantities are unchecked. Measured with Al alone, in other stacks: +40 mV for each 10¹⁴/cm² (Suarez-Segovia et al., IEEE Electron Device Letters), and +0.12 V for 0.56 nm of its oxide (Zheng et al., IEEE Transactions on Electron Devices, 2022). No measured shift was compared for Tm.", "limits": "There is no silicon channel, gate metal or fixed charge, and the layer was put at the interface by hand. The potentials have no explicit long-range electrostatics. PET-MAD's energies favour large dipoles more than r²SCAN's do, so it probably exaggerates differences between layers. The slab's free faces can set its gap. The melt's height is fixed by an assumed volume for each oxide, which the added thickness mostly repeats.", "note": "This is one small glass. Its step scatters from glass to glass by 0.6 to 1.2 V, depending on the layer, so only the mean of many is a prediction. A state's shares are as our DFT code divides it among the atoms, and another division would give other shares.", "caution": "Some of these results are doubtful; see the notes after them.", "zero_of_the_shifts": "The blank only adds HfO₂ to HfO₂, which should shift nothing, yet its vacuum step lies 0.26 ± 0.05 V from that of the stack with no layer, for an unknown cause. So the zero of these shifts is unsure by about that much, and those from the blank were mostly more negative than the measured ones. This layer's mean shift is negative from the blank and positive from the stack with no layer, so the calculation doesn't show which way it moves a threshold.", "threshold_shift_of_all_cells_V": {"mean": -0.088, "standard_error": 0.086, "cells": 127, "mean_from_the_stack_with_no_layer": 0.173}, "r2SCAN": {"vacuum_step_hafnia_less_silica_eV": -0.777, "slab_gap_eV": 4.417, "highest_filled_state_shares": {"O": 0.95, "Si": 0.01, "Hf": 0.03, "Al": 0.0, "Tm": 0.01}, "lowest_empty_state_shares": {"O": 0.4, "Si": 0.01, "Hf": 0.58, "Al": 0.0, "Tm": 0.01}, "threshold_shift_V": -0.841, "largest_force_left_eV_per_angstrom": 0.1, "dopants": {"Al": {"effective_coordination_number": 4.53, "oxygen_bond_angstrom": 1.814, "share_of_its_oxygens_on_Si": 0.38, "share_of_its_oxygens_on_Hf": 0.56}, "Tm": {"effective_coordination_number": 5.42, "oxygen_bond_angstrom": 2.227, "share_of_its_oxygens_on_Si": 0.63, "share_of_its_oxygens_on_Hf": 0.47}}, "Si_O_Si_bridges": 36, "oxygens_on_one_Si": 24, "O_O_bonds": 0}, "structure_from_the_learned_potentials": {"cell_angstrom": [10.5, 10.5, 29.0], "elements": "O O O O O O Si Si O Si Si O Si Si O O O Si O O O O O Si O Si O O O O O O Si O O Si Si Si O Si O O O O Si O O O Si O O Si Si Si O Si O O O Si O Si O O O Si O O O Si O O O Hf O Hf O O Hf O O O O O Hf Hf O O O O O O Hf O Hf O O O O Hf O O O O O O Hf Hf Hf Hf O O Hf O O O Hf Hf O O O Hf O O O Hf Hf Hf O Hf O O O Hf Hf O O Hf O O O O O Hf O Al Al O O Al O O Tm O Tm O O Tm Al O O Tm O O", "tags": "01001011010111000000111110000110010111011001010100001110001000111111111121122112221212221211211211112221111212112222212221212222212112111211211111111111111111111111", "positions_angstrom": [[6.141, 8.973, 7.403], [8.112, 2.692, 14.949], [9.391, 1.949, 9.163], [10.166, 5.298, 6.357], [1.144, 8.18, 10.163], [6.963, 2.756, 8.516], [8.291, 3.252, 9.288], [2.629, 2.79, 12.644], [1.742, 6.793, 5.585], [4.256, 10.405, 10.407], [8.683, 5.002, 6.963], [8.6, 0.515, 11.208], [9.481, 5.816, 13.208], [3.519, 7.448, 17.657], [5.403, 3.307, 6.558], [3.148, 7.397, 7.762], [1.824, 9.548, 8.086], [3.17, 6.574, 6.357], [3.683, 3.306, 8.536], [4.172, 9.455, 9.153], [2.738, 10.338, 11.087], [6.356, 1.002, 13.314], [6.132, 6.343, 10.771], [3.927, 2.908, 10.068], [4.906, 4.019, 10.705], [0.199, 6.823, 6.108], [8.494, 9.266, 6.679], [4.538, 7.1, 5.629], [6.724, 8.22, 5.108], [5.261, 9.862, 11.545], [2.175, 10.467, 14.587], [7.877, 6.436, 6.742], [0.592, 8.653, 8.673], [2.627, 2.961, 11.021], [10.077, 9.801, 9.157], [9.013, 0.412, 9.66], [1.577, 9.14, 11.425], [5.154, 7.4, 14.243], [7.638, 0.006, 8.918], [7.112, 7.012, 11.871], [4.14, 6.378, 13.5], [3.407, 5.007, 6.609], [8.854, 4.558, 8.537], [3.686, 3.448, 16.487], [5.357, 8.448, 6.046], [7.835, 8.3, 11.28], [4.016, 9.436, 6.388], [3.951, 1.83, 13.034], [8.147, 7.855, 5.897], [7.968, 3.675, 6.278], [6.979, 1.038, 6.57], [7.304, 10.127, 7.391], [5.301, 1.945, 14.032], [6.033, 4.937, 9.994], [4.562, 8.832, 14.723], [4.506, 4.257, 7.525], [0.11, 7.644, 7.51], [5.345, 5.358, 8.438], [0.524, 9.961, 12.307], [3.329, 9.028, 7.837], [9.567, 7.525, 5.129], [6.842, 2.643, 6.906], [2.508, 8.249, 12.42], [7.528, 5.142, 15.854], [4.578, 1.431, 10.047], [7.028, 3.663, 15.564], [7.43, 4.09, 10.422], [1.24, 2.14, 13.029], [8.008, 5.834, 12.542], [8.783, 8.427, 14.942], [0.137, 6.118, 12.176], [2.902, 4.165, 13.415], [10.342, 3.514, 23.89], [1.45, 1.015, 19.703], [1.183, 5.448, 18.144], [10.34, 10.205, 22.365], [5.09, 9.086, 22.077], [7.036, 2.214, 19.572], [5.317, 6.545, 19.724], [5.089, 6.364, 21.878], [5.091, 3.835, 22.068], [6.838, 3.515, 23.887], [3.318, 0.274, 20.204], [8.59, 9.09, 22.072], [5.228, 1.039, 19.734], [6.84, 4.953, 22.358], [10.342, 6.321, 23.83], [10.338, 1.071, 23.842], [5.666, 5.265, 18.18], [1.589, 9.085, 22.073], [10.42, 5.078, 20.275], [1.88, 5.969, 14.959], [1.589, 7.612, 23.462], [2.547, 8.365, 16.833], [3.692, 5.106, 15.208], [8.591, 3.84, 22.076], [4.768, 2.919, 18.874], [10.264, 7.611, 19.709], [9.434, 6.992, 14.408], [8.701, 6.321, 19.591], [5.098, 1.114, 21.881], [8.59, 6.367, 21.875], [3.337, 8.761, 23.892], [3.387, 5.9, 17.13], [1.88, 2.907, 18.926], [1.517, 0.376, 17.705], [3.275, 4.226, 18.408], [1.59, 2.366, 23.466], [6.906, 6.743, 17.006], [5.089, 7.614, 23.465], [8.854, 0.472, 17.78], [5.694, 3.499, 14.494], [10.342, 4.951, 22.359], [3.34, 6.318, 23.834], [1.594, 6.362, 21.876], [10.338, 8.762, 23.889], [3.34, 10.199, 22.364], [7.348, 9.997, 12.307], [6.839, 6.321, 23.833], [6.84, 8.763, 23.89], [8.591, 1.12, 21.881], [10.347, 0.11, 16.66], [1.592, 3.833, 22.072], [6.784, 10.296, 20.221], [3.341, 3.512, 23.889], [3.341, 4.951, 22.359], [8.589, 7.617, 23.46], [5.092, 2.367, 23.463], [3.342, 1.07, 23.833], [8.542, 0.827, 19.721], [1.586, 1.113, 21.884], [7.061, 7.401, 19.211], [3.156, 7.501, 19.271], [6.84, 10.205, 22.366], [10.386, 3.808, 18.597], [10.382, 10.331, 20.253], [5.102, 7.78, 17.801], [8.59, 2.367, 23.467], [4.704, 0.62, 17.822], [10.101, 2.18, 19.634], [6.844, 1.072, 23.841], [8.931, 6.611, 17.536], [6.729, 5.081, 20.318], [1.372, 6.614, 19.834], [3.434, 5.171, 20.179], [9.793, 3.015, 15.02], [4.921, 2.194, 16.985], [4.777, 1.256, 15.407], [9.929, 4.56, 14.151], [0.805, 0.581, 13.645], [6.488, 3.029, 16.989], [10.034, 8.85, 15.905], [3.359, 10.184, 16.37], [6.315, 7.737, 13.145], [3.721, 9.952, 13.192], [8.538, 9.532, 13.812], [7.424, 8.19, 15.76], [2.09, 6.177, 12.838], [6.696, 3.822, 18.83], [8.455, 4.372, 18.671], [5.368, 6.404, 15.513], [0.015, 5.885, 16.131], [10.324, 1.274, 15.001], [10.387, 3.692, 16.557]]}, "structure_after_r2SCAN": {"cell_angstrom": [10.5, 10.5, 29.0], "elements": "O O O O O O Si Si O Si Si O Si Si O O O Si O O O O O Si O Si O O O O O O Si O O Si Si Si O Si O O O O Si O O O Si O O Si Si Si O Si O O O Si O Si O O O Si O O O Si O O O Hf O Hf O O Hf O O O O O Hf Hf O O O O O O Hf O Hf O O O O Hf O O O O O O Hf Hf Hf Hf O O Hf O O O Hf Hf O O O Hf O O O Hf Hf Hf O Hf O O O Hf Hf O O Hf O O O O O Hf O Al Al O O Al O O Tm O Tm O O Tm Al O O Tm O O", "tags": "01001011010111000000111110000110010111011001010100001110001000111111111121122112221212221211211211112221111212112222212221212222212112111211211111111111111111111111", "positions_angstrom": [[6.141, 8.973, 7.403], [8.011, 2.328, 15.012], [9.391, 1.949, 9.163], [10.166, 5.298, 6.357], [1.141, 8.103, 10.128], [6.963, 2.756, 8.516], [8.294, 3.25, 9.291], [2.612, 2.555, 12.675], [1.742, 6.793, 5.585], [4.254, 10.32, 10.466], [8.683, 5.002, 6.963], [8.602, 0.431, 11.234], [9.369, 5.546, 13.341], [3.46, 7.019, 17.859], [5.403, 3.307, 6.558], [3.148, 7.397, 7.762], [1.824, 9.548, 8.086], [3.17, 6.574, 6.357], [3.683, 3.306, 8.536], [4.172, 9.455, 9.153], [2.766, 10.14, 11.19], [6.265, 0.685, 13.451], [6.073, 6.257, 10.835], [3.911, 2.846, 10.068], [4.915, 3.935, 10.691], [0.199, 6.823, 6.108], [8.494, 9.266, 6.679], [4.538, 7.1, 5.629], [6.724, 8.22, 5.108], [5.311, 9.742, 11.533], [2.186, 10.148, 14.574], [7.877, 6.436, 6.742], [0.592, 8.653, 8.673], [2.64, 2.87, 11.066], [10.077, 9.801, 9.157], [9.012, 0.404, 9.676], [1.588, 8.94, 11.466], [5.082, 7.081, 14.446], [7.638, 0.006, 8.918], [7.018, 6.833, 12.014], [4.02, 6.099, 13.717], [3.407, 5.007, 6.609], [8.854, 4.558, 8.537], [3.606, 3.038, 16.596], [5.357, 8.448, 6.046], [7.791, 8.115, 11.459], [4.016, 9.436, 6.388], [3.922, 1.589, 13.074], [8.147, 7.855, 5.897], [7.968, 3.675, 6.278], [6.979, 1.038, 6.57], [7.304, 10.127, 7.391], [5.208, 1.652, 14.141], [6.017, 4.89, 10.0], [4.474, 8.505, 14.922], [4.506, 4.257, 7.525], [0.11, 7.644, 7.51], [5.345, 5.358, 8.438], [0.486, 9.696, 12.343], [3.329, 9.028, 7.837], [9.567, 7.525, 5.129], [6.842, 2.643, 6.906], [2.496, 7.988, 12.425], [7.48, 4.757, 16.004], [4.528, 1.355, 10.081], [6.953, 3.289, 15.697], [7.437, 4.075, 10.428], [1.231, 1.849, 12.985], [7.892, 5.634, 12.682], [8.671, 8.122, 15.073], [0.031, 5.848, 12.312], [2.831, 3.895, 13.524], [10.256, 2.934, 24.012], [1.352, 0.481, 19.817], [1.093, 4.92, 18.262], [10.255, 9.624, 22.486], [5.005, 8.506, 22.199], [6.946, 1.717, 19.686], [5.238, 6.005, 19.873], [5.004, 5.784, 22.0], [5.006, 3.254, 22.19], [6.753, 2.935, 24.009], [3.229, -0.247, 20.305], [8.505, 8.51, 22.194], [5.145, 0.53, 19.833], [6.755, 4.373, 22.48], [10.257, 5.74, 23.952], [10.253, 0.491, 23.963], [5.651, 4.804, 18.28], [1.504, 8.504, 22.195], [10.35, 4.523, 20.397], [1.77, 5.589, 15.158], [1.504, 7.032, 23.584], [2.518, 7.95, 17.021], [3.607, 4.754, 15.376], [8.506, 3.259, 22.198], [4.681, 2.438, 18.966], [10.205, 7.066, 19.917], [9.357, 6.686, 14.566], [8.631, 5.81, 19.752], [5.012, 0.533, 22.002], [8.505, 5.787, 21.997], [3.252, 8.18, 24.014], [3.332, 5.472, 17.322], [1.78, 2.382, 19.04], [1.396, -0.049, 17.768], [3.151, 3.719, 18.52], [1.505, 1.785, 23.588], [6.842, 6.346, 17.187], [5.004, 7.034, 23.586], [8.773, 0.174, 17.863], [5.608, 3.189, 14.629], [10.257, 4.371, 22.48], [3.255, 5.738, 23.956], [1.509, 5.782, 21.998], [10.253, 8.182, 24.011], [3.255, 9.619, 22.486], [7.386, 9.86, 12.355], [6.754, 5.741, 23.955], [6.755, 8.183, 24.012], [8.506, 0.539, 22.003], [10.236, -0.14, 16.702], [1.507, 3.252, 22.194], [6.696, 9.788, 20.322], [3.256, 2.932, 24.011], [3.256, 4.37, 22.481], [8.504, 7.037, 23.582], [5.006, 1.787, 23.585], [3.257, 0.49, 23.955], [8.456, 0.33, 19.84], [1.501, 0.532, 22.005], [6.986, 6.889, 19.448], [3.071, 7.01, 19.464], [6.755, 9.625, 22.487], [10.297, 3.274, 18.728], [10.288, 9.801, 20.35], [5.044, 7.326, 18.028], [8.505, 1.786, 23.589], [4.634, 0.17, 17.895], [10.022, 1.688, 19.841], [6.759, 0.492, 23.963], [8.85, 6.208, 17.711], [6.617, 4.508, 20.445], [1.306, 6.064, 19.977], [3.342, 4.637, 20.294], [9.686, 2.668, 15.07], [4.844, 1.769, 17.096], [4.662, 0.909, 15.475], [9.79, 4.247, 14.253], [0.83, 0.311, 13.668], [6.42, 2.592, 17.089], [9.915, 8.592, 16.02], [3.25, 9.785, 16.447], [6.142, 7.48, 13.264], [3.822, 9.63, 13.263], [8.412, 9.227, 13.935], [7.332, 7.804, 15.899], [1.986, 5.938, 13.035], [6.625, 3.334, 18.93], [8.386, 3.891, 18.783], [5.305, 6.051, 15.685], [-0.128, 5.436, 16.284], [10.294, 0.97, 14.985], [10.267, 3.225, 16.653]]}, "notes_on_the_results": {"known_limit": "Where our DFT code holds a lanthanide's 4f shell in the core, it uses pslibrary's PAW files with an added f projector. That projector was set by agreement with VASP, so a repeat in VASP isn't wholly independent. "}, "run_times": ["melt and quench of 2 cells with the learned potential PET-MAD, 64 runs (164 atoms): 3,037 to 5,929 s each on 4 vCPUs (AMD EPYC, Intel Xeon).", "r²SCAN relaxation in our DFT code, 127 runs (164 atoms): 94 to 840 s each on 16 vCPUs (AMD EPYC, Intel Xeon).", "HSE06 single point in our DFT code, 4 runs (164 atoms): 530 to 1,198 s each on 16 vCPUs (AMD EPYC, Intel Xeon)."]}